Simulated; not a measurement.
{"formula": "Sc4HfAl3", "space_group": "P4/mmm", "property": "orbital make-up of the electronic states", "method": {"name": "r²SCAN, with Löwdin's projections of the states", "program": "our DFT code", "known_error": "In our tests on 61 crystals, our DFT code and VASP agreed within 0.05 eV on a centre and 1 point on a share nine times in ten, but another choice of orbitals often changes a share by 10 to 60% of itself, and typically moves a centre by 0.1 eV, or by 0.3 for an early metal's d and 0.7 for a metal's p."}, "notes": ["Our DFT code projects the states on free atoms' orbitals, made orthogonal by Löwdin's method, and our own script averages over energy, so counts and shares are approximate.", "A shell's centre is the mean energy of the middle 80% of its filled states, over all its element's atoms, and its marks are the means around their 10% and 90% points. Its count includes its share of the bonds, so a formally empty shell has one too.", "Energies are from the Fermi level, and states are counted down to −17 eV. A shell may have gaps between its marks, so its centre is a mean and needn't be a level. Weight in a distant band can pull a mark far out, and the centre too.", "Densities of states are of both spins, and are converged to about 5%, except beside narrow peaks and in dips. Those at the Fermi level are averaged over about 0.1 eV, so beside a steep edge they take in its tail.", "The rest of the states lies in shells that aren't named, such as most elements' outer s, or in no orbital, as between the atoms. Most metals' empty p shells aren't projected on, so their neighbours' counts and shares take in part of that weight.", "The d shell of Sc is wide enough to take in part of the neighbours' states, so its weight in the filled states and at the Fermi level can be too high.", "These states are calculated without spin–orbit coupling, which would split Hf 5d."], "structure": {"cell": {"a": 3.298, "c": 14.897}, "sites": [["Sc", "2g", 0, 0, 0.1411], ["Sc", "2g", 0, 0, 0.3804], ["Hf", "1c", 0.5, 0.5, 0], ["Al", "1d", 0.5, 0.5, 0.5], ["Al", "2h", 0.5, 0.5, 0.261]], "relaxed_in": "r²SCAN", "starting_structure": "a calculated one from the Alexandria database"}, "values": {"filled_shells": {"Sc 3d": {"electrons_per_atom": 1.9, "centre_eV": -1.59, "lower_mark_eV": -4.3, "upper_mark_eV": -0.3}, "Hf 5d": {"electrons_per_atom": 3.1, "centre_eV": -1.13, "lower_mark_eV": -2.6, "upper_mark_eV": -0.3}, "Al 3p": {"electrons_per_atom": 2.4, "centre_eV": -2.52, "lower_mark_eV": -5.6, "upper_mark_eV": -0.8}}, "states_at_the_fermi_level_per_eV_per_atom": 0.58, "mean_states_per_eV_per_atom_in_ranges_from_the_fermi_level": {"−1.5 to 0 eV": 0.76, "−0.3 to 0 eV": 0.6, "0 to 0.3 eV": 0.63, "0 to 1.5 eV": 0.94}, "shares_at_the_fermi_level_percent": {"Sc 3d": 56, "Hf 5d": 22, "Al 3p": 12, "the rest": 10}, "states_at_the_fermi_level_per_eV_per_atom_of_its_element": {"Sc 3d": 0.65, "Hf 5d": 1.02, "Al 3p": 0.18}}, "ground_state": {"method": "r²SCAN", "program": "our DFT code", "energy_above_hull_meV_per_atom": 58, "magnetic_order": "none"}, "notes_on_the_results": {"notes": ["Within 1.5 eV of the Fermi level the density of states, per eV and atom and averaged over about 0.1 eV, is highest (1.72) at the upper end of that range. Within 1.5 eV of the Fermi level it is lowest (0.56) at −0.15 eV."]}, "run_times": {"this_property": ["Our DFT code, r²SCAN single point with density of states (8 atoms, 363 k-points, 2,000-point k-mesh for the density of states): 13 s on 16 vCPUs (AMD EPYC)."]}}